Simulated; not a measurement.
{"formula": "MnCrO4", "space_group": "Cmcm", "property": "lattice thermal conductivity", "of": {"temperature_K": 600}, "method": {"name": "the phonons' Boltzmann equation with three-phonon, four-phonon and isotope scattering but none by spins, and wave-like tunnelling between branches, on forces from r²SCAN+U", "program": "The DFT code, phono3py 4.13 and FourPhonon 1.3, with our own scripts for the force constants", "known_error": "In our test of r²SCAN near 300 K on 7 crystals with such strongly damped phonons, it was typically a factor of 1.4 from the measured value, and mostly too low. None of those was a metal or a magnet, or held hydrogen."}, "notes": ["The conductivity is a mean over directions, for the perfect lattice as it is at 0 K, whether or not that survives to this temperature.", "The force constants were fitted to the forces in 116 randomly displaced supercells, with Born charges found by perturbation theory with PBEsol+U, on the crystal as relaxed in that, with a U of 2.8 eV on Cr and 3.9 eV on Mn.", "The forces are those of the ferromagnetic state that was calculated, at 0 K. Heat that the spins carry is left out, and so is their scattering of phonons. That scattering would lower the lattice's part, above all where the spins are disordered. In our test at 300 K, MnF₂, MnO and MnTe, and NiO and Fe₂O₃ with a U, came out at 0.7 to 1.4 times their measured conductivities, but Cr₂O₃ at 3.4 times.", "The strongest bonds set the cubic forces' share, which says little of a loosely held atom.", "The carriers' medians are weighted by the heat that each mode carries, and that of the free path needn't be the product of the other two. These medians follow whichever modes still carry the heat, so more scattering can raise them.", "Branches are counted from the lowest at each wavevector.", "The phonons' mesh has 630 wavevectors, and a listed mode's share of the heat is that of all its equivalent wavevectors together. The modes nearest Γ also stand for the longer waves that the mesh misses, so their shares, and those of the lowest frequencies, depend on the mesh.", "Tunnelling between branches is in the conductivity, and is left out of the shares of the heat and of the medians.", "The grains' walls are taken to scatter every phonon. The values by axis within one grain have the bulk crystal's tunnelling.", "An element's sites are numbered in the order in which the structure lists them.", "The heat capacity and the diffusivity too are the vibrations' alone.", "Wavevectors q are in the reciprocal axes of the conventional cell.", "The remaining notes are on the crystal's structure and ground state.", "A real form can lie above another if it is made at high pressure or temperature. DFT can also misrank two forms, as r²SCAN puts rutile above anatase, and hcp Co above bcc.", "In our tests on oxides, the gap in r²SCAN with a U missed measured ones by 0.5 eV on average, and was about as often too wide as too narrow.", "r²SCAN+U can choose the wrong magnetic order, or give one to a crystal that really has none."], "caution": "Some of these results are doubtful; see the notes after them.", "structure": {"cell": {"a": 5.571, "b": 8.365, "c": 6.519}, "sites": [["Mn", "4a", 0, 0, 0], ["Cr", "4c", 0, 0.3584, 0.25], ["O", "8f", 0, 0.2456, 0.0475], ["O", "8g", 0.2502, 0.4713, 0.25]], "relaxed_in": "r²SCAN+U (U = 1.7 eV on Mn and 1 eV on Cr)", "starting_structure": "a measured one from the Crystallography Open Database"}, "values": {"conductivity_W_per_m_K": 3.2, "conductivity_by_axis_W_per_m_K": {"a": 4.1, "b": 2.7, "c": 2.9}, "isotopically_pure_conductivity_W_per_m_K": 3.2, "conductivity_in_100_nm_grains_W_per_m_K": 2.7, "conductivity_by_axis_within_one_100_nm_grain_W_per_m_K": {"a": 3.5, "b": 2.2, "c": 2.5}, "frequency_below_which_heat_is_carried_in_100_nm_grains_cm-1": {"50%": 87, "90%": 195}, "percent_of_heat_by_the_lowest_three_branches_in_100_nm_grains": 71, "lattice_thermal_diffusivity_mm2_per_s": 1.1, "isochoric_heat_capacity_MJ_per_m3_K": 2.97, "heat_carriers": {"median_free_path_nm": 10, "median_speed_km_per_s": 3.0, "median_lifetime_ps": 3.3, "percent_of_heat_capacity_that_carries_half_the_heat": 1.4}, "frequency_below_which_heat_is_carried_cm-1": {"50%": 76, "90%": 183}, "percent_of_heat_by_frequency_cm-1": {"0 to 50": 29, "50 to 100": 42, "100 to 150": 15, "150 to 200": 7, "200 to 250": 2, "250 to 300": 1, "over 300": 4}, "percent_of_heat_by_branch": {"1": 28, "2": 21, "3": 27, "4": 3, "5": 4, "6": 2, "7 to 36": 15}, "modes_that_carry_the_most_heat": [{"branch": 3, "at": "q = (1/9, 0, 0)", "equivalent_wavevectors": 2, "frequency_cm-1": 46, "speed_km_per_s": 6.8, "lifetime_ps": 15, "percent_of_heat": 3.3}, {"branch": 3, "at": "q = (0, 1/5, 0)", "equivalent_wavevectors": 2, "frequency_cm-1": 39, "speed_km_per_s": 4.8, "lifetime_ps": 18, "percent_of_heat": 2.6}, {"branch": 3, "at": "q = (1/9, 1/5, 0)", "equivalent_wavevectors": 4, "frequency_cm-1": 59, "speed_km_per_s": 6.0, "lifetime_ps": 6.9, "percent_of_heat": 2.4}, {"branch": 1, "at": "q = (1/9, 0, 1/7)", "equivalent_wavevectors": 4, "frequency_cm-1": 30, "speed_km_per_s": 3.0, "lifetime_ps": 28, "percent_of_heat": 2.4}, {"branch": 3, "at": "q = (0, 0, 1/7)", "equivalent_wavevectors": 2, "frequency_cm-1": 36, "speed_km_per_s": 4.7, "lifetime_ps": 17, "percent_of_heat": 2.1}, {"branch": 1, "at": "q = (0, 1/5, 0)", "equivalent_wavevectors": 2, "frequency_cm-1": 25, "speed_km_per_s": 3.0, "lifetime_ps": 30, "percent_of_heat": 1.7}, {"branch": 1, "at": "q = (1/9, 0, 0)", "equivalent_wavevectors": 2, "frequency_cm-1": 21, "speed_km_per_s": 3.1, "lifetime_ps": 34, "percent_of_heat": 1.7}, {"branch": 3, "at": "q = (1/9, 1/5, 1/7)", "equivalent_wavevectors": 8, "frequency_cm-1": 70, "speed_km_per_s": 5.4, "lifetime_ps": 3.1, "percent_of_heat": 1.6}], "heat_capacity_weighted_anharmonic_linewidth_percent_of_frequency": 4.6, "cubic_forces_at_classical_thermal_displacements_percent_of_harmonic": 20, "four_phonon_percent_of_heat_carrying_phonons_scattering": 14, "tunnelling_percent_of_conductivity": 13}, "ground_state": {"method": "r²SCAN+U", "program": "dft", "energy_above_hull_meV_per_atom": 68, "magnetic_order": "ferromagnetic"}, "notes_on_the_results": {"notes": ["The conductivity would be 20% higher without four-phonon scattering, and 1% higher in the relaxation-time approximation.", "Our own correction for the longest sound waves, which phono3py's mesh samples poorly, gives 11% of the conductivity.", "Tunnelling isn't calculated again for the mean values without four-phonon scattering, with one isotope of each element and in grains, but is held at 0.42 W/(m K).", "By the fitted force constants, the lowest optical mode at Γ is 127 cm⁻¹, moving the atoms mostly along c, with 59% of its kinetic energy on O (55% on O1) and 41% on Cr; and the lowest mode of the waves that double the cell, at q = (1/2, 1/2, 0), is 78 cm⁻¹, moving the atoms mostly along b, with 37% of its kinetic energy on O (21% on O1 and 16% on O2), 36% on Mn and 28% on Cr.", "At 600 K its phonons are strongly damped. Heat then also shifts their frequencies, which is left out, and can change the value by a third or more.", "A separate calculation of its harmonic spectrum, by frozen waves, found no imaginary mode at its own wavevectors.", "The remaining notes are on the crystal's structure and ground state.", "Another structure of this formula, one built by analogy with a form of MnMoO₄, in space group P2/c, lies 22 meV per atom below the crystal.", "The gap depends on the magnetic order: on the k-points of the final runs in r²SCAN+U, an order with opposed spins at +1.7 meV per Mn has a gap about 0.9 eV wider than the given order's."]}, "run_times": {"this_property": ["Drawing of randomly displaced supercells: 2 s on 4 vCPUs (AMD EPYC).", "r²SCAN+U single point, 118 runs (spin-polarised): from 11 s (36 atoms, 12 k-points) to 64 s (60 atoms, 18 k-points) on 16 vCPUs (AMD EPYC), summing to 49 min.", "r²SCAN+U single point, 4 runs (36 atoms, 2×2×2 k-mesh, spin-polarised): 24 to 27 s each on 4 vCPUs (AMD EPYC), summing to 1.7 min.", "PBEsol+U single point, 3 runs (12 atoms, spin-polarised): from 8 s (60 k-points) to 18 s (384 k-points) on 4 vCPUs (AMD EPYC), summing to 42 s.", "PBEsol+U relaxation (12 atoms, 144 k-points, spin-polarised, 6 steps): 12 s on 16 vCPUs (AMD EPYC).", "PBEsol+U single point with band energies (12 atoms, 240 k-points, bands at 153 k-points, spin-polarised): 17 s on 16 vCPUs (AMD EPYC).", "PBEsol+U single point with band energies (12 atoms, 240 k-points, bands at 4 k-points, spin-polarised): 16 s on 4 vCPUs (AMD EPYC).", "PBEsol+U DFPT permittivity and Born charges with their ground state (12 atoms, 144 k-points, 288-point k-mesh for the field's response in a reduced basis, 800-point k-mesh for the sum of the electric susceptibility, spin-polarised): 2.9 min on 16 vCPUs (AMD EPYC).", "phono3py and FourPhonon, phonon Boltzmann transport with three-phonon scattering and randomly sampled four-phonon processes, after a fit of force constants to given forces (12 atoms, 630 three-phonon q-points): 3.7 min on 16 vCPUs (AMD EPYC).", "Together these used 15 vCPU-hours."]}}